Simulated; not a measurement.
{"material": "amorphous SiO₂/largely crystalline HfO₂ with an oxide layer of 75% Li and 25% Al", "family": "dipole layers between amorphous silica and largely crystalline hafnia", "design": {"dopant": "Al", "codopant": "Li", "share": 75}, "added_cations_1e14_per_cm2": {"Al": 1.81, "Li": 5.44}, "method": "Learned potentials made this structure. NEP89 quenched the two films, and PET-MAD relaxed them, and then, with every mass set to 25 u, melted the middle of the stack at 5000 K, held it at 3200 K for 4.5 ps, cooled it to 1400 K in 9 ps and then to 100 K, and relaxed it. r²SCAN at 500 eV (PAW, Γ point, dipole correction) then relaxed it for up to 12 steps, towards 0.12 eV/Å. Atoms tagged 0 stayed where the potentials put them, and those tagged 2 moved as one body. The undoped stacks' and crystalline oxides' values were calculated beforehand in the DFT code, with the same PAW files. A threshold shift is the vacuum step of a blank, which is the same stack with a layer of HfO₂, less this stack's.", "check_against_measurements": "This method missed its check: for six elements, differences between mean shifts were 0.32 V off, where 0.25 was allowed and predicting no change gives 0.44. That supports a large change's direction, and not its size. The other quantities are unchecked. Measured with Al alone, in other stacks: +40 mV for each 10¹⁴/cm² (Suarez-Segovia et al., IEEE Electron Device Letters), and +0.12 V for 0.56 nm of its oxide (Zheng et al., IEEE Transactions on Electron Devices, 2022). No measured shift was compared for Li.", "limits": "There is no silicon channel, gate metal or fixed charge, and the layer was put at the interface by hand. The potentials have no explicit long-range electrostatics. PET-MAD's energies favour large dipoles more than r²SCAN's do, so it probably exaggerates differences between layers. The slab's free faces can set its gap. The melt's height is fixed by an assumed volume for each oxide, which the added thickness mostly repeats.", "note": "This is one small glass. Its step scatters from glass to glass by 0.6 to 1.2 V, depending on the layer, so only the mean of many is a prediction. A state's shares are as the DFT code divides it among the atoms, and another division would give other shares.", "zero_of_the_shifts": "The blank only adds HfO₂ to HfO₂, which should shift nothing, yet its vacuum step lies 0.26 ± 0.05 V from that of the stack with no layer, for an unknown cause. So the zero of these shifts is unsure by about that much, and those from the blank were mostly more negative than the measured ones.", "threshold_shift_of_all_cells_V": {"mean": -0.633, "standard_error": 0.081, "cells": 126, "mean_from_the_stack_with_no_layer": -0.372}, "r2SCAN": {"vacuum_step_hafnia_less_silica_eV": -1.062, "slab_gap_eV": 4.362, "highest_filled_state_shares": {"O": 0.94, "Si": 0.0, "Hf": 0.03, "Li": 0.02, "Al": 0.02}, "lowest_empty_state_shares": {"O": 0.4, "Si": 0.0, "Hf": 0.6, "Li": 0.0, "Al": 0.0}, "threshold_shift_V": -0.843, "largest_force_left_eV_per_angstrom": 0.082, "dopants": {"Al": {"effective_coordination_number": 3.95, "oxygen_bond_angstrom": 1.757, "share_of_its_oxygens_on_Si": 0.14, "share_of_its_oxygens_on_Hf": 0.86}, "Li": {"effective_coordination_number": 3.33, "oxygen_bond_angstrom": 2.007, "share_of_its_oxygens_on_Si": 0.26, "share_of_its_oxygens_on_Hf": 0.89}}, "Si_O_Si_bridges": 43, "oxygens_on_one_Si": 9, "O_O_bonds": 0}, "structure_from_the_learned_potentials": {"cell_angstrom": [10.5, 10.5, 28.0], "elements": "O O O O O Si O Si O O O O Si O Si O Si O Si O O O O Si O Si Si Si O Si O O O Si O Si Si O Si Si O O Si O O Si O Si O O O O O O O Si Si O O O O Si O O O O O O Si O O Si O Hf O O O O Hf Hf O O Hf O O Hf O O Hf O Hf O O O O O Hf O Hf O O O O O O O Hf O O O Hf Hf Hf O O Hf O Hf Hf O O O Hf Hf Hf O O O O O O Hf Hf Hf O O Hf O O O O O O Hf O Li O O Al Li Li O Li Li O Li O Al", "tags": "00010111010101100110000000010110111000000010110111001100010111111011110112222121121122112121222212112222122121122112121222111122211211121111121211111111111111", "positions_angstrom": [[1.98, 3.914, 8.072], [7.871, 2.614, 8.19], [5.545, 5.747, 6.694], [4.107, 7.932, 9.839], [4.013, 0.08, 6.114], [2.334, 3.66, 13.808], [3.639, 5.438, 10.293], [1.139, 5.636, 11.686], [9.98, 6.447, 5.312], [2.002, 4.514, 12.469], [4.756, 4.007, 8.462], [7.566, 0.625, 12.775], [0.583, 4.335, 8.802], [6.484, 8.969, 10.509], [7.067, 1.506, 14.041], [0.914, 9.46, 9.052], [7.845, 2.907, 6.575], [3.64, 2.771, 13.374], [2.136, 10.357, 9.579], [8.814, 4.104, 6.054], [8.344, 1.584, 5.74], [6.611, 7.559, 8.371], [1.002, 4.284, 5.658], [5.262, 9.753, 6.73], [1.362, 9.98, 6.538], [8.335, 0.04, 6.262], [10.143, 5.045, 6.153], [8.859, 0.603, 11.783], [5.351, 8.254, 6.106], [5.734, 6.378, 13.218], [10.16, 0.821, 12.724], [2.798, 0.661, 8.366], [8.323, 7.049, 10.587], [7.867, 8.484, 11.242], [6.282, 2.786, 13.452], [9.176, 7.733, 5.951], [5.084, 4.227, 6.892], [10.095, 8.07, 7.247], [2.203, 3.553, 6.484], [0.196, 9.522, 7.603], [6.27, 3.27, 6.324], [4.989, 9.603, 8.317], [4.986, 3.512, 12.857], [9.394, 0.018, 7.517], [8.641, 1.722, 10.629], [4.932, 4.544, 9.971], [2.123, 1.965, 6.179], [3.618, 6.893, 11.002], [8.957, 9.67, 11.012], [6.215, 5.529, 9.961], [6.756, 10.362, 6.601], [8.835, 9.25, 5.333], [6.062, 0.682, 15.019], [7.588, 8.377, 12.805], [10.26, 2.956, 8.974], [2.582, 0.539, 6.766], [6.294, 7.138, 6.824], [2.419, 0.067, 11.054], [7.734, 7.048, 6.143], [4.694, 7.094, 12.177], [8.397, 4.306, 10.355], [7.568, 5.629, 10.859], [7.051, 5.733, 12.403], [2.07, 7.0, 11.486], [1.123, 2.694, 14.236], [10.331, 5.324, 7.755], [5.086, 3.501, 11.214], [0.765, 5.082, 10.206], [8.733, 2.907, 9.556], [8.367, 2.198, 14.779], [3.7, 4.014, 6.076], [5.572, 8.459, 9.304], [4.168, 9.783, 16.968], [1.825, 7.317, 21.16], [5.322, 0.634, 22.688], [0.074, 0.947, 20.861], [5.321, 3.441, 22.626], [9.887, 5.003, 18.248], [8.825, 2.066, 21.155], [5.203, 0.985, 16.84], [2.726, 4.645, 15.024], [1.822, 0.634, 22.683], [6.749, 3.65, 18.541], [7.414, 5.048, 17.252], [5.326, 8.694, 22.634], [5.325, 7.318, 21.164], [8.716, 10.244, 15.584], [1.786, 2.262, 19.081], [3.575, 9.982, 22.259], [9.066, 10.089, 18.488], [0.076, 9.984, 22.257], [8.341, 6.37, 14.949], [3.574, 0.948, 20.868], [8.825, 5.881, 22.685], [5.32, 5.88, 22.688], [7.078, 8.726, 20.683], [10.303, 1.34, 14.733], [0.074, 6.2, 20.866], [8.399, 0.995, 17.174], [5.424, 7.833, 18.975], [1.823, 5.88, 22.681], [3.574, 6.201, 20.865], [1.821, 3.441, 22.62], [7.074, 6.202, 20.872], [6.86, 2.426, 16.936], [3.568, 3.47, 20.67], [0.072, 4.73, 22.25], [7.499, 7.901, 16.804], [0.074, 8.721, 20.68], [9.913, 8.186, 14.243], [0.108, 3.191, 18.405], [3.57, 4.731, 22.252], [5.323, 2.066, 21.159], [8.736, 2.4, 18.933], [1.733, 7.427, 19.082], [7.076, 9.984, 22.264], [5.254, 2.157, 19.0], [1.823, 2.066, 21.152], [7.253, 8.754, 18.577], [1.827, 8.692, 22.629], [8.823, 3.442, 22.624], [0.069, 3.472, 20.667], [2.052, 5.973, 16.223], [8.962, 6.307, 17.019], [3.482, 3.35, 18.465], [8.877, 7.464, 19.001], [7.072, 3.475, 20.673], [7.074, 0.951, 20.874], [8.826, 8.693, 22.637], [3.614, 7.012, 17.101], [1.925, 4.591, 17.887], [7.072, 4.731, 22.257], [0.216, 8.925, 18.612], [3.478, 8.515, 18.4], [2.08, 7.638, 15.06], [8.829, 0.635, 22.685], [7.838, 8.377, 14.771], [10.235, 1.978, 16.79], [5.024, 4.661, 18.407], [5.885, 7.365, 14.489], [3.587, 2.143, 16.874], [3.583, 8.724, 20.678], [1.094, 10.386, 15.2], [8.825, 7.32, 21.165], [4.986, 4.969, 13.577], [0.834, 5.796, 19.036], [1.869, 9.871, 18.248], [10.339, 5.916, 12.572], [9.927, 6.396, 14.164], [5.383, 6.288, 17.564], [7.417, 3.878, 15.594], [0.091, 5.662, 15.662], [2.254, 0.549, 16.808], [4.061, 8.077, 15.392], [6.676, 0.013, 17.871], [1.465, 0.165, 12.582], [0.023, 7.988, 16.868], [0.711, 8.682, 15.324]]}, "structure_after_r2SCAN": {"cell_angstrom": [10.5, 10.5, 28.0], "elements": "O O O O O Si O Si O O O O Si O Si O Si O Si O O O O Si O Si Si Si O Si O O O Si O Si Si O Si Si O O Si O O Si O Si O O O O O O O Si Si O O O O Si O O O O O O Si O O Si O Hf O O O O Hf Hf O O Hf O O Hf O O Hf O Hf O O O O O Hf O Hf O O O O O O O Hf O O O Hf Hf Hf O O Hf O Hf Hf O O O Hf Hf Hf O O O O O O Hf Hf Hf O O Hf O O O O O O Hf O Li O O Al Li Li O Li Li O Li O Al", "tags": "00010111010101100110000000010110111000000010110111001100010111111011110112222121121122112121222212112222122121122112121222111122211211121111121211111111111111", "positions_angstrom": [[1.98, 3.914, 8.072], [7.871, 2.614, 8.19], [5.545, 5.747, 6.694], [4.113, 7.792, 9.809], [4.013, 0.08, 6.114], [2.439, 3.306, 13.652], [3.748, 5.283, 10.429], [1.245, 5.444, 11.685], [9.98, 6.447, 5.312], [2.063, 4.23, 12.374], [4.756, 4.007, 8.462], [7.553, 0.509, 12.564], [0.583, 4.335, 8.802], [6.441, 8.874, 10.536], [7.14, 1.282, 13.918], [0.914, 9.46, 9.052], [7.845, 2.907, 6.575], [3.768, 2.485, 13.17], [2.162, 10.327, 9.575], [8.814, 4.104, 6.054], [8.344, 1.584, 5.74], [6.611, 7.559, 8.371], [1.002, 4.284, 5.658], [5.262, 9.753, 6.73], [1.362, 9.98, 6.538], [8.335, 0.04, 6.262], [10.143, 5.045, 6.153], [8.892, 0.436, 11.646], [5.351, 8.254, 6.106], [5.787, 6.192, 13.162], [10.194, 0.525, 12.599], [2.798, 0.661, 8.366], [8.34, 6.95, 10.547], [7.856, 8.374, 11.194], [6.38, 2.667, 13.509], [9.176, 7.733, 5.951], [5.084, 4.227, 6.892], [10.095, 8.07, 7.247], [2.203, 3.553, 6.484], [0.196, 9.522, 7.603], [6.27, 3.27, 6.324], [4.989, 9.603, 8.317], [5.102, 3.304, 12.758], [9.394, 0.018, 7.517], [8.726, 1.593, 10.532], [5.028, 4.433, 9.979], [2.123, 1.965, 6.179], [3.695, 6.78, 11.034], [8.941, 9.525, 10.846], [6.285, 5.442, 9.922], [6.756, 10.362, 6.601], [8.835, 9.25, 5.333], [6.159, 0.39, 14.855], [7.655, 8.267, 12.769], [10.26, 2.956, 8.974], [2.582, 0.539, 6.766], [6.294, 7.138, 6.824], [2.52, -0.082, 11.048], [7.734, 7.048, 6.143], [4.807, 7.044, 12.166], [8.447, 4.201, 10.389], [7.623, 5.528, 10.836], [7.118, 5.587, 12.378], [2.168, 6.827, 11.594], [1.263, 2.295, 14.061], [10.331, 5.324, 7.755], [5.293, 3.297, 11.12], [0.854, 5.086, 10.163], [8.754, 2.84, 9.546], [8.495, 1.875, 14.63], [3.7, 4.014, 6.076], [5.545, 8.423, 9.299], [4.326, 9.356, 16.815], [1.969, 6.866, 21.014], [5.467, 0.183, 22.542], [0.219, 0.496, 20.715], [5.466, 2.99, 22.48], [10.013, 4.575, 18.131], [8.97, 1.616, 21.009], [5.343, 0.582, 16.701], [2.842, 4.228, 14.917], [1.967, 0.183, 22.537], [6.881, 3.231, 18.403], [7.528, 4.652, 17.14], [5.47, 8.243, 22.488], [5.47, 6.867, 21.018], [8.849, 9.9, 15.464], [1.93, 1.821, 18.937], [3.72, 9.532, 22.113], [9.201, 9.668, 18.389], [0.221, 9.534, 22.111], [8.437, 5.993, 14.873], [3.718, 0.497, 20.722], [8.969, 5.43, 22.539], [5.464, 5.429, 22.542], [7.223, 8.275, 20.537], [10.401, 0.989, 14.603], [0.219, 5.749, 20.72], [8.544, 0.594, 17.101], [5.564, 7.406, 18.84], [1.967, 5.43, 22.535], [3.718, 5.75, 20.719], [1.965, 2.99, 22.474], [7.218, 5.751, 20.726], [7.011, 2.022, 16.808], [3.712, 3.02, 20.524], [0.216, 4.279, 22.104], [7.633, 7.514, 16.705], [0.218, 8.27, 20.534], [10.017, 7.798, 14.138], [0.263, 2.774, 18.27], [3.715, 4.28, 22.106], [5.468, 1.615, 21.013], [8.883, 1.966, 18.805], [1.869, 6.99, 18.918], [7.22, 9.533, 22.118], [5.389, 1.712, 18.846], [1.968, 1.615, 21.006], [7.392, 8.358, 18.455], [1.972, 8.241, 22.483], [8.968, 2.991, 22.478], [0.214, 3.021, 20.521], [2.187, 5.564, 16.107], [9.082, 5.904, 16.93], [3.617, 2.913, 18.323], [9.013, 7.034, 18.867], [7.217, 3.024, 20.527], [7.219, 0.501, 20.728], [8.97, 8.242, 22.491], [3.776, 6.574, 16.965], [2.051, 4.161, 17.763], [7.217, 4.28, 22.11], [0.365, 8.508, 18.474], [3.631, 8.071, 18.248], [2.197, 7.247, 14.98], [8.974, 0.184, 22.539], [7.985, 8.045, 14.703], [10.369, 1.586, 16.651], [5.155, 4.222, 18.266], [5.997, 7.088, 14.478], [3.718, 1.718, 16.728], [3.728, 8.273, 20.532], [1.207, 10.0, 14.958], [8.97, 6.869, 21.019], [4.973, 4.794, 13.387], [0.974, 5.36, 18.899], [2.01, 9.434, 18.063], [10.399, 5.597, 12.516], [10.012, 6.014, 14.113], [5.551, 5.857, 17.4], [7.542, 3.544, 15.436], [0.216, 5.274, 15.579], [2.427, 0.106, 16.605], [4.199, 7.739, 15.325], [6.816, -0.402, 17.72], [1.524, -0.23, 12.574], [0.099, 7.63, 16.721], [0.828, 8.303, 15.188]]}, "run_times": ["melt and quench of 2 cells with the learned potential PET-MAD, 64 runs (158 atoms): 1,994 to 8,509 s each on 4 vCPUs (AMD EPYC, Intel Xeon).", "r²SCAN relaxation, 126 runs (158 atoms): 89 to 1,089 s each on 16 vCPUs (AMD EPYC, Intel Xeon).", "HSE06 single point, 4 runs (158 atoms): 384 to 628 s each on 16 vCPUs (AMD EPYC, Intel Xeon)."]}